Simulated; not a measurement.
{"formula": "PdTe2", "space_group": "P-3m1", "property": "each d shell's own U and V, and the gap and moments with them", "method": {"name": "linear response for U and V, starting from the crystal as relaxed in r²SCAN+rVV10", "program": "dft", "settings": {"element": "Pd"}, "run_in": "PBEsol+U+V", "as_run": ["The DFT code calculated U and V by linear response in PBEsol, without spin and with no atom moved, and repeated that until they were self-consistent."], "by_quantity": ["band gap: PBEsol with its own U and V"], "in_general": "U, the repulsion within a d shell, and V, that with the ligands' p shells, come from their occupations' response to shifted levels, self-consistently in PBEsol, on the ground state's structure and magnetic order. A U belongs to its functional and orbitals, here the 2+ ions'. Gaps missed measured ones by 0.7 eV on average. A 3d oxide's valence top can be falsely O p, as in LiCoO₂. The DFT code calculates the states, their responses and each U and V. Our own scripts take means, gaps and orbitals' shares from its outputs, and the middle of any V that it gives only as a range.", "caveats": ["U and V are calculated, but the orbitals on which they act were chosen here partly for giving gaps nearer to some measured ones, perhaps including this crystal's."]}, "notes": ["The DFT code calculated U and V by linear response in PBEsol, without spin and with no atom moved, and repeated that until they were self-consistent."], "structure": {"cell": {"a": 4.052, "c": 5.161}, "sites": [["Pd", "1a", 0, 0, 0], ["Te", "2d", "1/3", "2/3", 0.2658]], "relaxed_in": "r²SCAN+rVV10", "starting_structure": "a measured one from the Crystallography Open Database"}, "values": {"mean_U_by_linear_response_in_eV": 7.52, "mean_V_to_the_ligands_by_linear_response_in_eV": 0.5, "band_gap_by_PBEsol+U+V_in_eV": 0, "largest_moment_of_an_atom_by_PBEsol+U+V_in_μB": 0, "d_share_of_the_valence-band_top_by_PBEsol+U+V_in_%": null}, "notes_on_the_results": {"notes": ["U: Pd 7.52 eV. V: Pd–Te 0.50 eV at 2.71 Å.", "Raising the d levels of one Pd atom drives electrons out of its shell at 0.230 per eV with the potential held, and at 0.0867 once the other electrons have responded. U is roughly the difference of those two rates' reciprocals.", "Occupations of the natural d orbitals, out of 1: Pd, 9.14 electrons, 0.97 × 3, 0.83 × 2 of each spin.", "Band gap: U and V, the same U alone and plain PBEsol all give none.", "Within 0.3 eV of the Fermi level the states are 75% Te p and 16% Pd d. Here d is counted on the 2+ ions' orbitals.", "The run has no spin, as the ground state has no moments, so its U can't open a Mott gap."]}, "run_times": {"this_calculation": ["PBEsol+U+V self-consistent Hubbard parameters by DFPT with ground states and bands (3 atoms, 144 k-points, 18-point q-mesh): 4.6 min on 4 vCPUs (Intel Xeon)."]}}